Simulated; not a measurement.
{"formula": "Cu2Au6Al", "space_group": "Fmmm", "property": "vacancy", "of": {"defect": "Cu vacancy", "charge": 0}, "method": {"name": "r²SCAN supercell, relaxed in a fixed cell", "program": "dft", "known_error": "In 25 pure metals the vacancy's energy was 0.3 eV from the measured one on average and up to 1.1 eV off; no alloy or metallic compound was checked, and of magnetic compounds only two oxides, whose O vacancies were 0.3 and 0.9 eV too high."}, "notes": ["It is in a supercell of 54 atoms that repeats every 9.3 Å.", "In the compound the chemical potential of Cu is at most its element's, and wherever it is lower, the vacancy costs less by as much.", "The values leave out spin–orbit coupling."], "caution": "The crystal's structure or ground state is in some doubt; see the notes after the results.", "values": {"formation_energy_with_its_atom_put_in_its_element_eV": 0.36, "the_same_with_no_atom_moved_eV": 0.48, "element_as": "fcc Cu (space group Fm-3m)", "change_of_net_moment_muB": 0.0}, "structure": {"cell": {"a": 4.151, "b": 11.223, "c": 12.244}, "sites": [["Cu", "8i", 0, 0, 0.3293], ["Au", "8h", 0, 0.3502, 0], ["Au", "16m", 0, 0.1548, 0.1655], ["Al", "4a", 0, 0, 0]], "relaxed_in": "r²SCAN", "starting_structure": "a guess, made by putting other elements into another crystal's structure, and relaxing or resizing it with learned potentials"}, "ground_state": {"method": "r²SCAN", "program": "dft", "energy_above_hull_meV_per_atom": 0, "magnetic_order": "none"}, "notes_on_the_results": {"notes": ["Relaxing moves the nearest atoms: 8 Au by 0.05 to 0.15 Å inwards; 2 Cu by 0.08 Å outwards on average; 2 Al by 0.03 Å outwards on average.", "A learned potential (PET-OMat) gave DFT its first guess, and found no other low minimum by pushing the atoms around this vacancy.", "The remaining notes are on the crystal's structure and ground state.", "Learned potentials relaxed some other structures of this formula and put them higher, and DFT didn't calculate them, so one may still be lower."]}, "run_times": {"this_property": ["The learned potential PET-OMat, relaxations of a supercell with a vacancy (53 atoms, 1 defect position): 32 s on 16 vCPUs (AMD EPYC).", "r²SCAN relaxation in a fixed cell, 2 runs (24 k-points, 4 steps): 36 s (54 atoms) and 46 s (53 atoms) on 16 vCPUs (AMD EPYC).", "r²SCAN single point, 5 runs: from 45 s (53 atoms, 24 k-points) to 2.0 min (53 atoms, 175 k-points) on 16 vCPUs, summing to 7.5 min.", "r²SCAN single point (9 atoms, 144 k-points): 55 s on 4 vCPUs (Intel Xeon).", "Together these used 2.6 vCPU-hours.", "Its runs, timed or not, include those on the perfect crystal, but not any shared ones behind its element's energy."]}}